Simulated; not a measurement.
{"formula": "VAu3", "space_group": "P4/nmm", "property": "magnetic moments under pressure", "method": {"name": "r²SCAN, from cells of slightly less and more volume with the shape and atoms relaxed, at 0 K", "program": "dft", "known_error": "In our tests of r²SCAN on three strongly magnetic metals, the net moment's fall with pressure was within 12% of the measured one in two of them, but three times too small in YFe₂, and in 29 crystals whose d ln m/d ln V was 1 or more, another meta-GGA found no magnetic order in half, and typically differed by a factor of two in the rest."}, "notes": ["The values leave out spin–orbit coupling.", "The remaining notes are on the crystal's structure and ground state.", "r²SCAN can give a metal moments that are too large, or that the real one lacks, and can choose the wrong order."], "caution": "The crystal's structure or ground state is in some doubt; see the notes after the results.", "structure": {"origin_choice": 2, "cell": {"a": 3.394, "c": 11.811}, "sites": [["V", "2c", 0.25, 0.25, 0.0657], ["Au", "2c", 0.25, 0.25, 0.3067], ["Au", "2c", 0.25, 0.25, 0.5646], ["Au", "2c", 0.25, 0.25, 0.827]], "relaxed_in": "r²SCAN", "starting_structure": "a calculated one from the Alexandria database"}, "values": {"log_moment_slope_with_log_volume": 1.62, "hydrostatic_bulk_modulus_GPa": 131}, "ground_state": {"method": "r²SCAN", "program": "dft", "energy_above_hull_meV_per_atom": 95, "magnetic_order": "antiferromagnetic"}, "notes_on_the_results": {"notes": ["With 2% less and more volume (steps of 0.02 in ln V), and the shape and atoms relaxed, in the same magnetic order, the pressure changes by +2.78 and −2.47 GPa, which is a bulk modulus of 131 GPa. Each 1% of volume changes a by 0.43% and c by 0.13%.", "The integral of the spin density's size, which is 0.57 μB per atom, changes by −3.31% when squeezed and by +3.16% when stretched, so d ln m/d ln V is 1.62.", "The remaining notes are on the crystal's structure and ground state.", "The crystal's relaxation moved far from the starting structure.", "The crystal lies 95 meV per atom above another structure of this formula, one from Alexandria in space group P4/mmm."]}, "run_times": {"this_property": ["r²SCAN relaxation in a fixed cell, 5 runs (8 atoms, 726 k-points, spin-polarised): from 22 s (1 step) to 67 s (3 steps) on 16 vCPUs (Intel Xeon), summing to 3.7 min."]}}